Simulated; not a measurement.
{"formula": "MgNiTi2O6", "space_group": "R3", "property": "magnetic ordering temperature, exchange couplings and magnons", "method": {"name": "r²SCAN+U (U = 2.4 eV on Ni and 1.4 eV on Ti) fit to collinear orders' energies, with a classical Monte Carlo", "program": "The DFT code and UppASD 6.0.2", "known_error": "On oxides and fluorides with a U it was mostly too low, and came within a quarter of the measured ordering temperature for 7 of 9 in our first test but only 1 of 11 in a second, where it gave 0.1 to 2 times the measured one, and it was far too high for a ferromagnetic iodide."}, "notes": ["The couplings are from the energies of collinear orders, with the relaxed crystal held. 18 runs were made, in cells of up to 40 atoms. The k-meshes have 24 to 60 points.", "The magnons are from linear spin-wave theory without anisotropy.", "The Curie–Weiss temperature is much rougher than an ordering temperature, and can have the wrong sign where couplings compete.", "A coupling's neighbours are the number of such pairs that an atom of its first site has, on average.", "With the same couplings, quantum spins S would have mean-field and Curie–Weiss temperatures (S + 1)/S times as large as these classical ones.", "With a U the couplings and magnons may still be too strong. Classical spins order too low, which can hide that in the temperature.", "The remaining notes are on the crystal's structure and ground state.", "In our tests on oxides of divalent Mn or Ni, the gap in r²SCAN with a U was mostly too narrow, by up to 1.8 eV.", "r²SCAN+U can choose the wrong magnetic order, or give one to a crystal that really has none."], "structure": {"cell": {"a": 5.047, "c": 13.852}, "sites": [["Mg", "3a", 0, 0, 0], ["Ni", "3a", 0, 0, 0.2954], ["Ti", "3a", 0, 0, 0.5022], ["Ti", "3a", 0, 0, 0.7907], ["O", "9b", 0.0184, 0.6476, 0.0658], ["O", "9b", 0.0358, 0.3525, 0.559]], "relaxed_in": "r²SCAN+U (U = 2.4 eV on Ni and 1.4 eV on Ti)", "starting_structure": "a calculated one from the Materials Project"}, "values": {"neel_temperature_K": 5.4, "mean_field_temperature_K": 6.5, "curie_weiss_temperature_K": -1.1, "model_keeps_the_order": true, "magnon_bandwidth_meV": 2.0, "fastest_magnon_speed_km_per_s": 0.69, "mean_spins_with_what_they_induce_μB": {"Ni": 2.0}, "chief_couplings": [{"pair": "Ni–Ni", "distance_Å": 5.05, "neighbours": 6, "spins": "parallel", "J_meV": 0.12}, {"pair": "Ni–Ni", "distance_Å": 5.46, "neighbours": 6, "spins": "opposed", "J_meV": -0.11}, {"pair": "Ni–Ni", "distance_Å": 7.44, "neighbours": 6, "spins": "opposed", "J_meV": -0.05}, {"pair": "Ni–Ni", "distance_Å": 8.99, "neighbours": 6, "spins": "opposed", "J_meV": 0.0}]}, "ground_state": {"method": "r²SCAN+U", "program": "dft", "energy_above_hull_meV_per_atom": 0, "magnetic_order": "antiferromagnetic"}, "notes_on_the_results": {"notes": ["They are fitted to E = −Σ J e·e over pairs of unit vectors, so a positive J favours parallel spins. There are 6 couplings, out to 9.0 Å, which take in those of longer bonds. Of the couplings, 2 are too small to tell from none, and taken as none. The fit misses the energies by 0.00 meV per spin, where those energies span 1.0 meV per spin.", "All of one atom's couplings add up to: Ni +1.68 meV. In such a sum each counts as positive where it favours this order. In the model, parallel spins lie 0.99 meV per spin above this order, with the structure held.", "In the model this order is stable against every small turn, so no spiral, canting or other order lies lower."]}, "run_times": {"this_property": ["r²SCAN+U single point, 2 runs (20 atoms, 49 k-points, spin-polarised): 18 s each on 4 vCPUs (AMD EPYC).", "r²SCAN+U single point, 16 runs (spin-polarised): from 13 s (20 atoms, 54 k-points) to 1.7 min (40 atoms, 30 k-points) on 16 vCPUs (AMD EPYC), summing to 7.8 min.", "UppASD, classical Heisenberg Monte Carlo temperature scan with the model's ground state and spin waves (2 spins and 24 couplings per cell, supercells of some thousands of spins): 19 s on 16 vCPUs (AMD EPYC).", "Together these used 2.2 vCPU-hours."]}}